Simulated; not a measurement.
{"formula": "Na2Ta4O11", "space_group": "R-3c", "property": "each d shell's own U and V, and the gap and moments with them", "method": {"name": "linear response for U and V in r²SCAN, starting from the crystal as relaxed in r²SCAN", "program": "dft", "settings": {"element": "Ta"}, "run_in": "r²SCAN+U+V", "as_run": ["The DFT code calculated U and V by linear response in r²SCAN, without spin and with no atom moved, and repeated that until they were self-consistent."], "by_quantity": ["band gap: r²SCAN with its own U and V"], "in_general": "U, the repulsion within a d shell, and V, that with the ligands' p shells, come from their occupations' response to shifted levels, self-consistently in r²SCAN, on the ground state's structure and magnetic order. A U belongs to its functional and orbitals, here the 2+ ions'. Gaps missed measured ones by 0.4 eV on average in chlorides, bromides and chalcogenides, and 1 in oxides. MnF₂'s is over 3 eV too narrow. The DFT code calculates the states, their responses and each U and V. Our own scripts take means, gaps and orbitals' shares from its outputs, and the middle of any V that it gives only as a range.", "caveats": ["U and V are calculated, but the orbitals on which they act were chosen here partly for giving gaps nearer to some measured ones, perhaps including this crystal's."]}, "notes": ["The DFT code calculated U and V by linear response in r²SCAN, without spin and with no atom moved, and repeated that until they were self-consistent."], "values": {"mean_U_by_linear_response_in_r²SCAN_in_eV": 3.79, "mean_V_to_the_ligands_by_linear_response_in_r²SCAN_in_eV": 1.08, "band_gap_by_r²SCAN+U+V_in_eV": 4.84, "band_gap_by_r²SCAN+U_with_its_own_U_and_no_V_in_eV": 4.58, "largest_moment_of_an_atom_by_r²SCAN+U+V_in_μB": 0}, "structure": {"cell": {"a": 6.212, "c": 36.685}, "sites": [["Na", "12c", 0, 0, 0.1655], ["Ta", "6b", 0, 0, 0], ["Ta", "18e", 0.3633, 0, 0.25], ["O", "12c", 0, 0, 0.0939], ["O", "18e", 0.752, 0, 0.25], ["O", "36f", 0.0319, 0.2775, 0.5307]], "relaxed_in": "r²SCAN", "starting_structure": "a measured one from the Crystallography Open Database"}, "notes_on_the_results": {"notes": ["U: Ta1 3.89 and Ta2 3.76 eV. V: Ta–O 1.19 eV at 1.96 Å and 0.71 eV at 2.41 Å, with 1.00 to 1.23 eV at lengths between.", "Raising the d levels of one Ta atom drives electrons out of its shell at 0.304 per eV with the potential held, and at 0.156 once the other electrons have responded, on average over the Ta atoms. U is roughly the difference of those two rates' reciprocals.", "Occupations of the natural d orbitals, out of 1: Ta1, 2.52 electrons, 0.32 × 2, 0.21 × 2, 0.19 of each spin; Ta2, 2.53 electrons, 0.33, 0.29, 0.22 × 3 of each spin.", "Band gap: U and V give 4.84 eV, the same U alone gives 4.58 eV, and plain r²SCAN gives 4.00 eV.", "Within 0.3 eV of the k-mesh's band edges, the valence band is 98% O p, and the conduction band 88% Ta d and 10% O p. Here d is counted on the 2+ ions' orbitals."]}, "run_times": {"this_calculation": ["r²SCAN+U+V self-consistent Hubbard parameters by DFPT with ground states and bands (34 atoms, 4 k-points, 4-point q-mesh): 6.9 min on 32 vCPUs (Intel Xeon)."]}}